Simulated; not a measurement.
{"material": "amorphous SiO₂/largely crystalline HfO₂ with an oxide layer of 50% Mg and 50% V, at 3.6×10¹⁴ cations/cm²", "family": "thinner and thicker dipole layers between amorphous silica and largely crystalline hafnia", "design": {"dopant": "V", "codopant": "Mg", "share": 50, "cations": 4}, "added_cations_1e14_per_cm2": {"Mg": 1.81, "V": 1.81}, "method": "Learned potentials made this structure. NEP89 quenched the two films, and PET-MAD relaxed them, and then, with every mass set to 25 u, melted the middle of the stack at 5000 K, held it at 3200 K for 4.5 ps, cooled it to 1400 K in 9 ps and then to 100 K, and relaxed it. r²SCAN at 500 eV (PAW, Γ point, dipole correction) then relaxed it for up to 12 steps, towards 0.12 eV/Å. Atoms tagged 0 stayed where the potentials put them, and those tagged 2 moved as one body. The undoped stacks' and crystalline oxides' values were calculated beforehand in the DFT code, with the same PAW files. A threshold shift is the vacuum step of a blank, which is the same stack with a layer of HfO₂, less this stack's. The blank's layer has as many cations as this one. What HSE06 adds to the blank is taken from a blank with eight. No cell was tested for whether bonds still join the silica to the hafnia.", "check_against_measurements": "At this dose the method failed its check. With La, Al and Y, mean shifts from the blank were 0.165 V off, where predicting no shift gives 0.166, though the three came out in the measured order. From the stack with no layer, which wasn't the check's zero, they were 0.05 V off. The measured values were interpolated or scaled from other doses, and the other elements and quantities are unchecked at this one. Measured with Mg alone, in other stacks: −0.2 V (Ritzenthaler et al., ICICDT 2015) and −0.5 V (Sato et al., VLSI Symposium 2008), both at unknown doses. No measured shift was compared for V.", "limits": "There is no silicon channel, gate metal or fixed charge, and the layer was put at the interface by hand. The potentials have no explicit long-range electrostatics. PET-MAD's energies favour large dipoles more than r²SCAN's do, so it probably exaggerates differences between layers. The slab's free faces can set its gap. The melt's height is fixed by an assumed volume for each oxide, which the added thickness mostly repeats.", "note": "This is one small glass. Its step scatters from glass to glass by 0.6 to 1.2 V, depending on the layer, so only the mean of many is a prediction. A state's shares are as the DFT code divides it among the atoms, and another division would give other shares.", "zero_of_the_shifts": "The blank only adds HfO₂ to HfO₂, which should shift nothing, yet its vacuum step lies 0.21 ± 0.05 V from that of the stack with no layer, for an unknown cause. So the zero of these shifts is unsure by about that much, and those from the blank were mostly more negative than the measured ones. This layer's mean shift is negative from the blank and positive from the stack with no layer, so the calculation doesn't show which way it moves a threshold.", "threshold_shift_of_all_cells_V": {"mean": -0.188, "standard_error": 0.069, "cells": 125, "mean_from_the_stack_with_no_layer": 0.022}, "r2SCAN": {"vacuum_step_hafnia_less_silica_eV": -2.191, "slab_gap_eV": 2.252, "highest_filled_state_shares": {"Si": 0.04, "O": 0.94, "Hf": 0.0, "Mg": 0.01, "V": 0.0}, "lowest_empty_state_shares": {"Si": 0.01, "O": 0.25, "Hf": 0.02, "Mg": 0.0, "V": 0.72}, "threshold_shift_V": 0.498, "largest_force_left_eV_per_angstrom": 0.038, "dopants": {"Mg": {"effective_coordination_number": 3.79, "oxygen_bond_angstrom": 1.976, "share_of_its_oxygens_on_Si": 0.62, "share_of_its_oxygens_on_Hf": 0.25}, "V": {"effective_coordination_number": 3.97, "oxygen_bond_angstrom": 1.728, "share_of_its_oxygens_on_Si": 0.56, "share_of_its_oxygens_on_Hf": 0.33}}, "Si_O_Si_bridges": 42, "oxygens_on_one_Si": 12, "O_O_bonds": 0}, "structure_from_the_learned_potentials": {"cell_angstrom": [10.5, 10.5, 28.0], "elements": "Si Si O O O Si O Si Si O O Si O O Si O O O O O O Si O O Si Si Si Si O O O Si O O O O Si O Si O O O O O Si O O O Si O O Si O Si O O Si O O O Si O Si O O O O O Si O Si O Hf O Hf O O O O O O O O O Hf Hf Hf Hf O O O O O O O Hf Hf Hf O O O O O Hf Hf O O O O Hf O Hf O O O Hf O Hf Hf O Hf O O Hf O O O O Hf Hf Hf O Hf O O O O O Hf O Hf O O O Mg O V O O O O V O O Mg", "tags": "11010011101110000100101101000010011000100000001101111100010111110011101111111111112121212122211211222122222122221212212212121221212111212111122211111111111", "positions_angstrom": [[8.304, 5.162, 13.25], [5.744, 7.537, 9.607], [6.332, 1.3, 5.275], [3.499, 4.306, 11.468], [5.314, 8.679, 8.482], [4.929, 1.329, 6.128], [4.712, 1.989, 11.471], [7.609, 3.851, 10.593], [2.745, 0.556, 14.144], [9.841, 3.925, 7.002], [6.013, 4.136, 10.648], [8.709, 1.149, 11.696], [0.929, 3.701, 11.465], [1.359, 10.039, 5.521], [8.41, 9.022, 7.469], [3.289, 8.158, 5.702], [5.456, 6.79, 6.498], [9.284, 7.817, 11.101], [3.045, 9.826, 7.714], [9.927, 9.384, 7.04], [4.474, 6.629, 10.084], [8.284, 3.799, 7.463], [2.228, 1.546, 10.603], [1.002, 2.936, 16.978], [10.483, 0.13, 6.166], [10.244, 6.679, 15.033], [7.74, 1.018, 6.049], [6.879, 6.454, 7.192], [4.402, 2.863, 6.208], [0.426, 1.409, 7.037], [10.19, 1.384, 11.086], [3.821, 6.833, 6.481], [3.861, 0.31, 5.438], [5.401, 3.866, 13.185], [8.393, 4.813, 11.648], [8.003, 7.577, 6.864], [0.567, 2.962, 7.428], [3.082, 6.84, 7.959], [0.845, 2.379, 10.526], [7.867, 2.301, 7.036], [8.279, 9.181, 9.061], [9.19, 0.723, 5.295], [6.716, 6.516, 8.812], [3.444, 5.372, 5.854], [4.472, 10.071, 8.488], [1.948, 3.514, 6.854], [9.853, 10.345, 15.648], [4.166, 10.393, 10.057], [2.856, 9.693, 6.084], [6.905, 6.004, 13.499], [7.771, 2.338, 11.185], [3.426, 5.816, 9.125], [6.597, 8.18, 10.808], [5.538, 5.284, 13.98], [8.104, 3.951, 9.055], [0.556, 2.949, 9.046], [3.469, 4.04, 6.804], [2.924, 5.424, 15.865], [7.447, 10.14, 6.831], [2.792, 9.824, 15.204], [4.9, 3.568, 11.674], [3.284, 0.17, 12.648], [2.0, 4.914, 11.347], [3.381, 1.877, 14.812], [3.98, 4.497, 8.309], [5.157, 0.792, 7.662], [2.017, 5.493, 9.832], [8.096, 10.219, 11.39], [3.577, 0.879, 11.198], [7.414, 4.981, 6.768], [8.139, 8.771, 10.626], [9.599, 6.153, 13.591], [7.698, 6.265, 18.643], [2.514, 8.04, 19.074], [7.886, 1.489, 18.09], [2.029, 4.238, 13.98], [7.427, 10.14, 17.361], [2.17, 0.397, 17.971], [8.834, 1.15, 13.379], [9.328, 7.856, 15.518], [5.542, 4.905, 15.534], [9.446, 2.777, 19.016], [2.403, 9.597, 22.717], [5.838, 7.938, 19.138], [2.401, 2.913, 21.191], [2.544, 3.377, 15.811], [5.9, 8.162, 21.197], [9.214, 8.98, 17.184], [4.151, 6.758, 20.711], [5.946, 2.425, 18.929], [9.402, 9.593, 22.722], [7.651, 9.28, 20.904], [2.4, 1.537, 22.664], [9.322, 7.915, 18.998], [6.653, 2.118, 16.456], [4.153, 0.247, 22.288], [2.628, 9.183, 17.082], [9.693, 4.038, 17.226], [2.401, 6.787, 22.666], [0.651, 9.28, 20.901], [0.654, 6.759, 20.71], [9.659, 5.45, 18.732], [0.651, 4.03, 20.898], [5.901, 2.914, 21.191], [7.652, 0.246, 22.29], [2.399, 4.345, 22.718], [7.65, 6.76, 20.71], [5.673, 5.402, 18.535], [4.15, 1.509, 20.707], [7.652, 5.497, 22.29], [0.654, 1.508, 20.706], [9.402, 2.912, 21.191], [7.487, 7.552, 17.158], [5.903, 4.341, 22.72], [4.563, 10.296, 17.734], [4.151, 5.497, 22.292], [7.653, 1.508, 20.707], [5.89, 8.81, 17.436], [0.652, 5.496, 22.289], [9.402, 6.784, 22.664], [0.648, 1.566, 18.58], [4.152, 4.031, 20.903], [2.262, 5.52, 18.475], [9.402, 8.162, 21.195], [4.172, 7.75, 16.991], [4.154, 9.283, 20.9], [9.401, 1.532, 22.66], [10.466, 5.534, 16.154], [2.402, 8.163, 21.194], [4.017, 1.559, 18.589], [0.652, 0.247, 22.287], [3.974, 3.05, 17.2], [3.955, 6.487, 18.645], [10.479, 9.22, 13.228], [5.901, 9.591, 22.725], [1.171, 1.047, 13.964], [9.402, 4.343, 22.718], [2.382, 2.582, 19.2], [5.882, 3.829, 17.114], [1.276, 7.105, 14.585], [0.725, 6.774, 18.619], [5.902, 1.531, 22.658], [7.652, 4.031, 20.901], [5.899, 6.782, 22.666], [7.991, 2.249, 14.948], [8.389, 3.947, 14.262], [10.212, 0.104, 14.047], [1.713, 6.162, 12.313], [0.789, 8.307, 17.232], [9.673, 0.209, 18.361], [7.76, 4.59, 17.401], [2.525, 5.842, 14.248], [9.05, 2.232, 16.616], [4.18, 6.18, 13.688], [0.141, 7.398, 12.304]]}, "structure_after_r2SCAN": {"cell_angstrom": [10.5, 10.5, 28.0], "elements": "Si Si O O O Si O Si Si O O Si O O Si O O O O O O Si O O Si Si Si Si O O O Si O O O O Si O Si O O O O O Si O O O Si O O Si O Si O O Si O O O Si O Si O O O O O Si O Si O Hf O Hf O O O O O O O O O Hf Hf Hf Hf O O O O O O O Hf Hf Hf O O O O O Hf Hf O O O O Hf O Hf O O O Hf O Hf Hf O Hf O O Hf O O O O Hf Hf Hf O Hf O O O O O Hf O Hf O O O Mg O V O O O O V O O Mg", "tags": "11010011101110000100101101000010011000100000001101111100010111110011101111111111112121212122211211222122222122221212212212121221212111212111122211111111111", "positions_angstrom": [[8.344, 5.206, 13.223], [5.738, 7.536, 9.603], [6.332, 1.3, 5.275], [3.503, 4.306, 11.47], [5.314, 8.679, 8.482], [4.929, 1.329, 6.128], [4.73, 2.002, 11.48], [7.607, 3.86, 10.584], [2.794, 0.592, 14.115], [9.841, 3.925, 7.002], [6.015, 4.151, 10.639], [8.709, 1.157, 11.665], [0.93, 3.696, 11.47], [1.359, 10.039, 5.521], [8.41, 9.022, 7.469], [3.289, 8.158, 5.702], [5.456, 6.79, 6.498], [9.255, 7.81, 11.102], [3.045, 9.826, 7.714], [9.927, 9.384, 7.04], [4.469, 6.629, 10.085], [8.284, 3.799, 7.463], [2.242, 1.561, 10.605], [1.056, 3.0, 16.928], [10.483, 0.13, 6.166], [10.312, 6.721, 14.98], [7.74, 1.018, 6.049], [6.879, 6.454, 7.192], [4.402, 2.863, 6.208], [0.426, 1.409, 7.037], [10.195, 1.377, 11.063], [3.821, 6.833, 6.481], [3.861, 0.31, 5.438], [5.43, 3.9, 13.175], [8.407, 4.811, 11.635], [8.003, 7.577, 6.864], [0.567, 2.962, 7.428], [3.082, 6.84, 7.959], [0.852, 2.38, 10.519], [7.867, 2.301, 7.036], [8.279, 9.181, 9.061], [9.19, 0.723, 5.295], [6.716, 6.516, 8.812], [3.444, 5.372, 5.854], [4.472, 10.071, 8.488], [1.948, 3.514, 6.854], [9.873, 10.39, 15.593], [4.172, 10.405, 10.052], [2.856, 9.693, 6.084], [6.944, 6.052, 13.457], [7.762, 2.341, 11.163], [3.427, 5.815, 9.122], [6.581, 8.189, 10.806], [5.58, 5.333, 13.943], [8.104, 3.951, 9.055], [0.556, 2.949, 9.046], [3.469, 4.04, 6.804], [2.976, 5.465, 15.814], [7.447, 10.14, 6.831], [2.86, 9.866, 15.175], [4.91, 3.582, 11.67], [3.318, 0.171, 12.629], [2.003, 4.904, 11.336], [3.439, 1.917, 14.764], [3.98, 4.497, 8.309], [5.157, 0.792, 7.662], [2.017, 5.485, 9.825], [8.091, 10.225, 11.385], [3.595, 0.896, 11.186], [7.414, 4.981, 6.768], [8.121, 8.772, 10.62], [9.637, 6.206, 13.552], [7.778, 6.324, 18.602], [2.602, 8.112, 19.039], [7.953, 1.552, 18.048], [2.086, 4.267, 13.94], [7.49, 10.204, 17.336], [2.243, 0.488, 17.888], [8.858, 1.186, 13.345], [9.415, 7.892, 15.516], [5.6, 4.98, 15.504], [9.522, 2.847, 18.966], [2.484, 9.659, 22.676], [5.905, 8.021, 19.091], [2.482, 2.975, 21.15], [2.596, 3.428, 15.76], [5.981, 8.224, 21.156], [9.283, 9.047, 17.157], [4.232, 6.82, 20.67], [6.017, 2.485, 18.895], [9.483, 9.655, 22.68], [7.731, 9.342, 20.863], [2.481, 1.599, 22.622], [9.402, 7.978, 18.969], [6.698, 2.187, 16.424], [4.234, 0.309, 22.247], [2.714, 9.246, 17.052], [9.74, 4.093, 17.152], [2.482, 6.849, 22.625], [0.732, 9.342, 20.86], [0.735, 6.821, 20.669], [9.746, 5.52, 18.659], [0.732, 4.092, 20.857], [5.982, 2.976, 21.15], [7.733, 0.308, 22.248], [2.48, 4.407, 22.676], [7.73, 6.822, 20.669], [5.743, 5.46, 18.517], [4.231, 1.571, 20.666], [7.732, 5.559, 22.249], [0.734, 1.57, 20.664], [9.482, 2.974, 21.15], [7.562, 7.612, 17.131], [5.983, 4.403, 22.679], [4.622, 10.33, 17.73], [4.232, 5.559, 22.251], [7.733, 1.57, 20.665], [5.96, 8.863, 17.372], [0.733, 5.558, 22.248], [9.483, 6.846, 22.623], [0.727, 1.64, 18.533], [4.232, 4.093, 20.862], [2.351, 5.598, 18.447], [9.482, 8.224, 21.154], [4.247, 7.798, 16.943], [4.235, 9.345, 20.859], [9.482, 1.594, 22.618], [10.552, 5.568, 16.086], [2.483, 8.225, 21.153], [4.086, 1.618, 18.54], [0.733, 0.309, 22.246], [4.038, 3.102, 17.148], [4.041, 6.563, 18.604], [10.497, 9.26, 13.178], [5.982, 9.653, 22.684], [1.214, 1.068, 13.942], [9.483, 4.405, 22.677], [2.46, 2.643, 19.161], [5.939, 3.896, 17.081], [1.34, 7.162, 14.535], [0.809, 6.839, 18.574], [5.983, 1.593, 22.617], [7.733, 4.093, 20.86], [5.979, 6.844, 22.625], [8.018, 2.298, 14.9], [8.438, 4.015, 14.266], [10.244, 0.145, 13.996], [1.726, 6.166, 12.29], [0.869, 8.391, 17.218], [9.747, 0.283, 18.317], [7.818, 4.657, 17.368], [2.576, 5.888, 14.191], [9.096, 2.286, 16.562], [4.232, 6.24, 13.643], [0.174, 7.432, 12.24]]}, "run_times": ["melt and quench of 2 cells with the learned potential PET-MAD, 64 runs (155 atoms): 1,816 to 5,618 s each on 4 vCPUs (AMD EPYC, Intel Xeon).", "r²SCAN relaxation, 128 runs (155 atoms): 90 to 798 s each on 16 vCPUs (AMD EPYC, Intel Xeon).", "HSE06 single point, 4 runs (155 atoms): 434 to 780 s each on 16 vCPUs (AMD EPYC)."]}